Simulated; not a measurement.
{"formula": "BaZnGa2Sn", "space_group": "Imm2", "property": "optical response and colour of a metal", "method": {"name": "r²SCAN", "program": "dft", "known_error": "In our tests on 21 metals, its reflectance near 633 nm missed the measured one by 4 percentage points in the median, but by 19 to 28 in copper, TiN and AuAl₂, and in an earlier test by 38 in VN."}, "notes": ["The spectrum is that of independent particles, without local fields or spin–orbit coupling. The free electrons' damping isn't calculated, but taken as 0.1 eV. The transitions between bands are smeared by 0.1 eV, and their lifetimes, which would smooth peaks and dips, are left out.", "A reflectance is a flat surface's at normal incidence, and the colour is that of its mirror reflection in daylight. They and ε are means over polarisations. The film is free-standing and has that mean ε, and the sunlight is AM1.5G. The sphere is far smaller than the wavelength, and a value for a range is a mean over photon energy. The dip is the lowest clear local minimum from 390 to 750 nm, and its place is only rough.", "The lowest plasmon is taken as the first energy at which ε₁ rises through zero with an ε₂ under 2, or under 5 if that zero is sharp. The strongest peak of energy loss can lie far higher. Over 8 eV ε₁ often grazes zero, so the plasmon can be many eV wide, and another zero could have counted. Its energy hasn't been tested against measurement."], "structure": {"cell": {"a": 4.655, "b": 4.647, "c": 11.119}, "sites": [["Ba", "2a", 0, 0, 0], ["Zn", "2a", 0, 0, 0.3821], ["Ga", "2a", 0, 0, 0.6111], ["Ga", "2b", 0, 0.5, 0.2515], ["Sn", "2b", 0, 0.5, 0.7513]], "relaxed_in": "r²SCAN", "starting_structure": "a calculated one from the Alexandria database"}, "values": {"unscreened_plasma_energy_of_free_electrons_eV": 3.95, "least_unscreened_plasma_energy_over_polarisations_eV": 2.57, "polarisation_of_plasmon_and_onset": "along b", "lowest_plasmon_eV": 11.62, "interband_onset_eV": null, "reflectance_percent": {"450 nm": 60, "550 nm": 57, "633 nm": 57, "650 nm": 57}, "permittivity_at_633_nm": {"ε1": 0.09, "ε2": 23}, "dip_in_reflectance": {"wavelength_nm": 610, "reflectance_percent": 56}, "interband_ε2": {"0.5 eV": 97, "0.75 eV": 49, "1 eV": 27, "1.25 eV": 24, "1.5 eV": 24, "2 eV": 23, "3 eV": 17, "5 eV": 5.4}, "colour_CIELAB": {"L*": 80, "a*": 1, "b*": -3, "C*": 3}, "sunlight_absorbed_by_an_opaque_piece_percent": 38, "daylight_through_a_10_nm_film_percent": 19, "width_of_hyperbolic_range_eV": 0.0, "absorption_of_a_small_sphere_in_water_um2_per_um3": {"400 to 700 nm": 12, "700 to 1350 nm": 4.5}, "mean_interband_ε2_from_800_to_2500_nm": 38}, "ground_state": {"method": "r²SCAN", "program": "dft", "energy_above_hull_meV_per_atom": 37, "magnetic_order": "none"}, "notes_on_the_results": {"notes": ["The free electrons' plasma energy is 3.95 eV (4.5 along a, 4.5 along b and 2.6 along c). The plasmon is given for light polarised along b, where the crystal conducts best. With the transitions between bands, the lowest plasmon lies at 11.62 eV, where that polarisation's ε₁ rises through zero and ε₂, with the free electrons' part, is 0.44.", "For light polarised along b, the ε₂ of the transitions between bands is already over 1 at 0.3 eV, the lowest energy that is looked at, so no onset is given. A clear window, in which it stays under 1 just above the plasmon, is looked for only where the plasmon lies under 5 eV.", "At 633 nm, by axis, ε is −3.2 + 21i along a, −3.0 + 21i along b and 6.5 + 26i along c. Depending on the polarisation, it reflects 58% along a, 57% along b and 55% along c, a contrast of 3 points.", "The absorption of a small sphere of it in water has no strong, clear peak between 0.5 and 5 eV, but rises to 91 μm² per μm³ by 5 eV. The sphere's plasmon needs ε₁ near −3.5 and a small ε₂.", "From 0.43 eV to 2.57 eV, ε₁ is negative for one polarisation and positive for another. But to count as hyperbolic it has to be larger in size than ε₂ in both, and no such range is 0.05 eV wide. Within that stretch it comes nearest at 1.01 eV, where ε is −28 + 34i along a, −34 + 34i along b and 16 + 16i along c."]}, "run_times": {"this_property": ["r²SCAN single point with independent-particle optics (5 atoms, 480 k-points, 240-point k-mesh for the optics, 72 bands, k·p interpolation between the k-points): 60 s on 4 vCPUs (AMD EPYC)."]}}